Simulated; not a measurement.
{"formula": "C7H9NO2", "space_group": "P-1", "property": "band gap", "method": {"name": "HSE06, without phonons or spin–orbit coupling, but for the values that name the coupling", "program": "dft", "known_error": "In our tests on crystals of molecules or rare-gas atoms, HSE06's gap was 2 to 4.6 eV narrower than our G₀W₀'s and 3.8 narrower than one measured band gap, though 0.3 above one edge of absorption."}, "notes": ["Coordinates of k are in the reciprocal axes of the conventional cell."], "values": {"band_gap_eV": 4.77, "gap_type": "direct", "valence_top_at": "zone-boundary point k = (0.5, 0, 0)", "conduction_bottom_at": "zone-boundary point k = (0.5, 0, 0)", "least_direct_gap_eV": 4.77, "band_gap_with_spin_orbit_eV": 4.77}, "structure": {"cell": {"a": 6.735, "b": 6.958, "c": 7.304, "alpha": 79.25, "beta": 79.58, "gamma": 67.28}, "sites": [["C", "2i", 0.0086, 0.4115, 0.2722], ["C", "2i", 0.2505, 0.3175, 0.2279], ["C", "2i", 0.3114, 0.8389, 0.8711], ["C", "2i", 0.3854, 0.7856, 0.2094], ["C", "2i", 0.3864, 0.2564, 0.3676], ["C", "2i", 0.3905, 0.8238, 0.6831], ["C", "2i", 0.4574, 0.7741, 1.0026], ["H", "2i", 0.0378, 0.6238, 0.5774], ["H", "2i", 0.0665, 0.6574, 0.8048], ["H", "2i", 0.0909, 0.7807, 0.24], ["H", "2i", 0.1601, 0.3342, 0.8839], ["H", "2i", 0.1389, 0.9011, 0.9152], ["H", "2i", 0.2784, 0.8744, 0.5785], ["H", "2i", 0.3155, 0.2709, 0.5125], ["H", "2i", 0.4547, 0.6266, 0.2846], ["H", "2i", 0.4583, 0.8819, 0.2549], ["O", "2i", 0.0672, 0.3662, 0.7808], ["O", "2i", 0.16, 0.876, 0.2574], ["N", "2i", 0.3278, 0.3014, 0.0467]], "relaxed_in": "r²SCAN+rVV10", "starting_structure": "a measured one from the Crystallography Open Database"}, "ground_state": {"method": "r²SCAN+rVV10", "program": "dft", "energy_above_hull_meV_per_atom": 190, "band_gap_eV": 3.89, "magnetic_order": "none"}, "notes_on_the_results": {"notes": ["Spin–orbit coupling doesn't change the gap in r²SCAN on this structure, and so is taken not to change HSE06's.", "The remaining notes are on the crystal's structure and ground state.", "Its volume ends 8% smaller than in the measured structure from which it began. The calculation leaves out thermal and zero-point expansion."]}, "run_times": {"this_property": ["HSE06 single point with band energies (38 atoms, 3×3×3 k-mesh, bands at 8 k-points): 17 s on 16 vCPUs (AMD EPYC).", "r²SCAN single point, 2 runs (38 atoms): 5 s (36 k-points) and 14 s (144 k-points) on 16 vCPUs (AMD EPYC).", "r²SCAN single point with band energies, 3 runs (38 atoms, 36 k-points): from 6 s (bands at 30 k-points) to 11 s (bands at 126 k-points) on 16 vCPUs (AMD EPYC), summing to 26 s.", "r²SCAN+SOC single point with band energies (38 atoms, 36 k-points, with a search for the band edges over many further k-points): 14 s on 16 vCPUs (AMD EPYC).", "Together these used 20 vCPU-minutes.", "Of these, the runs added for a study of the band edges with spin–orbit coupling (methods run: r²SCAN, r²SCAN+SOC) used 16 vCPU-minutes.", "A calculation may also rest on runs that weren't added for it."]}}